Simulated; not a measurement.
{"formula": "Nb6CoGa", "space_group": "Pm-3", "property": "relaxed structure and formation energy", "method": {"name": "r²SCAN", "program": "dft", "known_error": "On magnetic metals in our tests, it missed measured formation enthalpies by 0.08 eV per atom and volumes by 2% on average. Its competing phases and elements may have used any of our builds. Put on one zero, their energies agreed within 0.13 meV per atom in nine of ten, but about one magnetic run in fifty ended in another state."}, "notes": ["A learned potential took the relaxation's first steps, and DFT finished it. No distortion of lower symmetry was looked for, except any that an order of spins or orbitals brings, so the crystal may be unstable against one.", "The hull is built from a list of measured and predicted phases of these elements, in the same method. Most of those were relaxed by a learned potential and then loosely by DFT, which in a few left the potential's cell as it was.", "In our tests the cohesive energies of 22 transition metals missed by 0.4 eV per atom on average, and a compound carries its elements' errors in proportion.", "The states at the Fermi level are averaged over about 0.1 eV.", "The formation energy is relative to bcc Nb, ferromagnetic fcc Co (lower in r²SCAN than its usual form) and α-Ga.", "Our list of phases has no other structure of this formula, so none was compared.", "r²SCAN puts the magnetic metals Cr, Fe and Co too low in energy beside many of their compounds, so one that has been made can seem unstable, most of all where that element is among its competing phases. In our tests, the formation energies of CoSb, Co₂P, Zr₂Co, HfCo₂, FeGe, FeSi and Cr₃Si lay about 0.1 to 0.2 eV per atom above measured ones, but those of Pt's alloys with Cr or Fe (CrPt₃, FePt, FePt₃ and Fe₃Pt) lay about as far below.", "r²SCAN can give a metal moments that are too large, or that the real one lacks, and can choose the wrong order."], "caution": "Some of these results are doubtful; see the notes after them.", "structure": {"cell": {"a": 5.116}, "sites": [["Nb", "6f", 0.2439, 0, 0.5], ["Co", "1a", 0, 0, 0], ["Ga", "1b", 0.5, 0.5, 0.5]], "relaxed_in": "r²SCAN", "before_relaxation": {"source": "a calculated one from the Alexandria database", "space_group": "Pm-3", "cell": {"a": 5.145}, "sites": [["Nb", "6f", 0.2447, 0, 0.5], ["Co", "1a", 0, 0, 0], ["Ga", "1b", 0.5, 0.5, 0.5]]}}, "values": {"formation_energy_eV_per_atom": -0.129, "energy_above_hull_meV_per_atom": 47, "cohesive_energy_eV_per_atom": 5.9, "band_gap_eV": 0.0, "states_at_fermi_level_per_eV_per_atom": 1.0, "unenhanced_sommerfeld_coefficient_mJ_per_K2_per_mol_of_atoms": 2.37, "density_g_per_cm3": 8.51, "volume_Å3_per_atom": 16.74, "magnetic_order": "antiferromagnetic", "kind_of_order_is_decided_in_this_method": false, "net_moment_μB_per_formula_unit": 0.0, "dimensions_of_bonding": 3, "is_polar": false, "nearest_neighbours_Å": {"Nb–Nb": 2.5, "Nb–Co": 2.85, "Nb–Ga": 2.87}, "neighbours": {"Nb": "10 Nb (1 at 2.50, 1 at 2.62 and 8 at 3.13 Å), 2 Co at 2.85 Å and 2 Ga at 2.87 Å", "Co": "12 Nb at 2.85 Å [icosahedron]", "Ga": "12 Nb at 2.87 Å [icosahedron]"}, "lowest_mixture_of_other_formulas": [{"formula": "Nb2Co", "space_group": "I4/mcm", "share_of_atoms": 0.375, "formation_energy_eV_per_atom": -0.094, "structure_is_by_analogy": true}, {"formula": "Nb3Ga2", "space_group": "P4/mbm", "share_of_atoms": 0.312, "formation_energy_eV_per_atom": -0.449, "structure_is_from": "the Materials Project"}, {"formula": "Nb", "share_of_atoms": 0.312}], "energy_above_that_mixture_meV_per_atom": 47}, "notes_on_the_results": {"notes": ["The magnetic order is undecided, since the lowest states are too close to rank with confidence.", "In its magnetic order, a distortion strains the crystal by up to 0.3%, which is averaged out in the structure that is given."]}, "run_times": {"relaxation_and_ground_state": ["The learned potential PET-OMat, first guess at the structure, which DFT may not use (8 atoms): 10 s on 4 vCPUs (AMD EPYC).", "r²SCAN single point, 7 runs: from 9 s (8 atoms, 5×5×5 k-mesh, spin-polarised) to 31 s (8 atoms, 1,024 k-points, spin-polarised) on 4 vCPUs (AMD EPYC), summing to 2.1 min.", "r²SCAN single point, 7 runs (spin-polarised): from 14 s (16 atoms, 216 k-points, light settings) to 2.1 min (32 atoms, 256 k-points) on 16 vCPUs (AMD EPYC), summing to 5.7 min.", "r²SCAN relaxation, 4 runs (spin-polarised): from 11 s (8 atoms, 250 k-points, 5 steps) to 56 s (32 atoms, 72 k-points, 5 steps) on 16 vCPUs (AMD EPYC), summing to 2.0 min.", "r²SCAN single point with band energies (32 atoms, 256 k-points, bands at 91 k-points, spin-polarised): 2.8 min on 16 vCPUs (AMD EPYC).", "Together these used 2.9 vCPU-hours."]}}